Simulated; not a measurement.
{"step": "CC(CF3)O* → CF3CO* + C*", "face": "Rh(111)", "about": "Part of a network of reactions for the thermal atomic layer deposition of Rh on itself. The slab was cut from the crystal at rev-vdW-DF2's lattice (a = 3.811 Å), and is 6.6 Å thick, with its lowest 50% of atoms held. In rev-vdW-DF2's tests of this slab with Cl, CO and an adatom, a finer k-mesh than the energies' moved an energy of adsorption by up to 0.01 eV (0.6%), a wider cell (where the site was the same) by 0.04 eV (2.1%), and more held layers by 0.06 eV (3.0%), where the percentages are of those energies' mean size. The clean slab has no moment in rev-vdW-DF2, but r²SCAN+rVV10 has a magnetic state that is 3 meV an atom lower, which isn't used.", "method": "Plane-wave PAW DFT in our DFT code. rev-vdW-DF2 made the structures and vibrations, from starts that learned potentials proposed, and r²SCAN+rVV10, optB88-vdW and RPBE are single points on those structures. optB88-vdW is close kin to rev-vdW-DF2, so their agreement shows little, and RPBE has no dispersion, so it binds large fragments too weakly. A star marks what is adsorbed. Each fragment is alone in its cell on a clean face, where a film that grows is crowded and rough. Energies are electronic, with no zero-point energy unless they say so. The slab is Rh64, with its lowest 32 atoms held, in a cell of 1.01 nm² by 25 Å, with a dipole correction. Its k-mesh is 2×2 shifted for structures and 3×3 shifted for energies, which are extrapolated from a Gaussian smearing of 0.2 eV. Each energy had a search for lower electronic states. rev-vdW-DF2's also tested for a magnet, and the other methods have spin only where it found one. Wavenumbers are with the slab held still, so by the reduced mass the stretch of a bond to one of its atoms is too low, by up to about half where that atom is much the lighter. Reactants and products are each at their lowest found, and apart, from runs that aren't among those timed here. Atoms count as bonded within 1.22 times the sum of their covalent radii plus 0.1 Å, and hollows of different stacking aren't told apart.", "search": "The learned potential PET-MAD began 18 scans and 40 guesses with the bonds half made, and refined the lowest, which it also tried at 24 other places. Another learned potential climbed from 32 copies of the lowest tops. DFT tried 2 of the lowest paths, and a lower one may exist. Moves between sites and conformers are taken to be faster than the step. One calculator jumped between all these structures, which is the likely cause of any warning on its trajectory's energy.", "known_errors": ["Against 15 barriers of small molecules on Ru, Rh, Ir and NiAl, derived from measurements (three are those of functionals that match molecular beams, one of them RPBE), the mean absolute error was 0.41 eV (46% of the mean size) in rev-vdW-DF2, 0.50 (55%) in r²SCAN+rVV10, 0.35 (39%) in optB88-vdW and 0.16 (18%) in RPBE. On average rev-vdW-DF2 put the 7 from the gas 0.56 eV (77%) too low, the 5 splittings on the surface 0.29 eV (31%) too low and the 3 recombinations 0.28 eV (22%) too high. In rev-vdW-DF2, 29 differences between them of over 0.2 eV (0.87 on average) were 58% off, and 86% had the right sign. So rev-vdW-DF2 missed our pass mark (0.2 eV and 25%, with differences under 50% off and 85% right in sign). RPBE met it. Trends between faces are barely tested. No measured case had a halogen, a precursor or a large ligand, or was on Mo or a silicide.", "A random 162 steps were searched again on PET-MAD alone, about three times as hard and from another seed. In rev-vdW-DF2 its top was over 0.1 eV lower (about 14% of a typical barrier) in 24, and that much higher in 11. Only 10 of the lower ones were converged saddles that lead to the products, and those were at most 0.5 eV lower.", "As a test of the program alone, VASP made r²SCAN+rVV10 single points on the same structures for 1099 steps of smaller fragments without spin. Its barriers differed from our DFT code's by a mean 0.004 eV (0.6% of their mean size), and by at most 0.03."], "outcome": "The top is a saddle that was converged on DFT's forces, with a negative curvature along its mode. DFT relaxations from its two sides gave the structures before and after it. Those could stop at 0.05 eV/Å, so either may be a shelf and no true minimum.", "top_above_the_reactants_eV": {"rev-vdW-DF2": 0.69, "r²SCAN+rVV10": 0.67, "optB88-vdW": 0.71, "RPBE": 0.7, "range": "0.04 eV, 6% of their mean size (0.04 eV without RPBE)"}, "reaction_energy_eV": {"rev-vdW-DF2": -0.1, "r²SCAN+rVV10": -0.23, "optB88-vdW": -0.08, "RPBE": 0.02, "range": "0.25 eV, 233% of their mean size (0.15 eV without RPBE)", "signs": "too near zero to tell"}, "rates": {"about": "By transition-state theory, at kT/h over the highest in free energy of the top and the two sides, with no tunnelling, diffusion or count of equivalent paths. Where two fragments meet, a constant is per site, and is to be multiplied by both coverages. The adsorbate's atoms vibrate harmonically on a rigid slab, with imaginary modes and those under 50 cm⁻¹ raised to that, which understates the entropy of what is loosely bound.", "°C": [200, 300, 400], "forward": {"rev-vdW-DF2_zero_point_change_to_the_top_eV": -0.05, "rev-vdW-DF2_prefactor_over_the_top_at_300_°C_per_s": "7.3e+12", "log10_rate_constant_per_s": {"rev-vdW-DF2": [5.9, 7.2, 8.1], "r²SCAN+rVV10": [6.2, 7.4, 8.2], "optB88-vdW": [5.7, 7.0, 7.9], "RPBE": [5.9, 7.1, 8.0], "range": [0.5, 0.4, 0.3], "range_without_RPBE": [0.5, 0.4, 0.3]}}, "backward": {"rev-vdW-DF2_zero_point_change_to_the_top_eV": 0.0, "rev-vdW-DF2_prefactor_over_the_top_at_300_°C_per_s": "6.6e+12", "log10_rate_constant_per_s": {"rev-vdW-DF2": [4.4, 5.9, 7.0], "r²SCAN+rVV10": [3.2, 4.9, 6.1], "optB88-vdW": [4.5, 6.0, 7.0], "RPBE": [5.6, 6.9, 7.8], "range": [2.4, 2.0, 1.7], "range_without_RPBE": [1.3, 1.1, 0.9]}}}, "in_rev-vdW-DF2": {"apart": {"CC(CF3)O*": "C to 3 Rh; C to 1 Rh; O to 1 Rh", "C*": "C to 3 Rh", "CF3CO*": "O to 1 Rh; C to 2 Rh"}, "along_the_path": {"before": {"eV_against_the_top_on_the_structures_mesh": -0.68, "parting_C1–C2_Å": 1.46, "bonded": "C to 3 Rh; C to 1 Rh; O to 1 Rh"}, "top": {"eV_against_the_top_on_the_structures_mesh": 0.0, "parting_C1–C2_Å": 2.03, "bonded": "C to 3 Rh; C to 1 Rh; O to 1 Rh"}, "after": {"eV_against_the_top_on_the_structures_mesh": -0.71, "parting_C1–C2_Å": 3.04, "bonded": "C to 3 Rh; C to 2 Rh; O to 1 Rh"}}, "at_the_top": {"bonds_to_the_slab_Å": {"C1–Rh(s)": [1.89, 1.9, 2.01], "C2–Rh(s)": [2.01], "O3–Rh(s)": [2.14]}, "own_bonds_Å": {"C2–O3": 1.26, "C2–C4": 1.54, "C4–F5": 1.34, "C4–F6": 1.34, "C4–F7": 1.36}, "bader_charge_e": -0.7, "bader_charges_e": {"C1": -0.39, "C2": 0.78, "O3": -1.02, "C4": 1.8, "F5": -0.61, "F6": -0.64, "F7": -0.62}, "work_function_eV": {"clean": 5.43, "with_it": 5.76}, "d_band_centre_of_the_bonded_atoms_when_clean_eV": -1.77, "largest_move_of_a_slab_atom_Å": 0.13, "wavenumbers_cm-1": "279i 31 50 62 149 218 243 288 376 434 447 507 540 555 605 702 877 1075 1130 1166 1402", "structure_Å": "C1 0.00 0.00 1.13; C2 -1.82 -0.26 1.98; O3 -2.46 0.82 2.10; C4 -1.68 -1.11 3.25; F5 -1.35 -0.35 4.31; F6 -0.75 -2.08 3.12; F7 -2.87 -1.71 3.50; Rh(s) -1.48 -0.91 0.11; Rh(s) 1.32 -0.92 0.11; Rh(s) -0.05 1.54 0.04; Rh(s) -2.82 1.46 0.09"}}, "run_times": ["a search for a fragment's poses with the learned potential PET-MAD (71 atoms): 386 s on 16 vCPUs (AMD EPYC).", "a search for a step's saddles with the learned potential PET-MAD (71 atoms): 393 s on 16 vCPUs (AMD EPYC).", "rev-vdW-DF2 search for a saddle and its ends in our DFT code, with the learned potential PET-MAD choosing the steps (71 atoms): 1,558 s on 16 vCPUs (Intel Xeon).", "rev-vdW-DF2 relaxation of a slab in our DFT code (64 atoms): 27 s on 16 vCPUs (AMD EPYC).", "rev-vdW-DF2 single point on a slab in our DFT code, with a search for lower electronic states, 3 runs (64 to 71 atoms): 18 to 769 s each on 16 vCPUs (AMD EPYC, Intel Xeon).", "r²SCAN+rVV10 single point on a slab in our DFT code, with a search for lower electronic states, 2 runs (64 to 71 atoms): 101 to 416 s each on 16 vCPUs (AMD EPYC, Intel Xeon).", "optB88-vdW single point on a slab in our DFT code, with a search for lower electronic states, 2 runs (64 to 71 atoms): 40 to 65 s each on 16 vCPUs (AMD EPYC).", "RPBE single point on a slab in our DFT code, with a search for lower electronic states, 2 runs (64 to 71 atoms): 29 to 47 s each on 16 vCPUs (AMD EPYC).", "searches for saddles and their ends with a learned potential, and not DFT (71 atoms): 21 s on one shared H100.", "rev-vdW-DF2 force constants of an adsorbate by finite differences in our DFT code, 2 runs (71 atoms): 412 to 490 s each on 16 vCPUs (AMD EPYC)."]}